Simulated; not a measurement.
{"series": "A molecule breaks one of a surface atom's bonds (the etchant: H₂O; the surface: Si(111), with one H on each top Si atom; the site: 1; the bond: to *Si (a back bond); the atom's end groups: (OH)₃; the atom's bonds to the solid: 1; the earlier steps: 2 × H₂O)", "what_changes": "the proton's relay", "about": "These values are gathered from the members' own records, and the series may have further members that aren't given here. A pair of members is compared in the methods that have both. The methods disagree on it if two put it in opposite orders, each by more than any stated margin, and it's otherwise too close to tell if one is within that margin. Signs are counted likewise. A percentage is null where the mean size is within the margin. Agreement between methods doesn't show that they're right.", "quantities": [{"quantity": "the barrier from the lowest earlier minimum on the surface to the saddle, in eV", "methods_and_checks": ["Plane-wave PAW DFT on slabs in VASP 6.6.1, with no zero-point terms. A learned potential proposed the structures, r²SCAN+rVV10 converged them, and any other method is a single point on those. Where 17 saddles from the same search were set against experiments, mostly for small molecules on silicon and metals, r²SCAN+rVV10's energy from the gas was off by 0.38 eV on average (70% of their mean size), and too low in 16. Against seven measured activation energies of eliminations from silanes, halodisilanes and germanes in the gas, r²SCAN+rVV10 with zero-point terms was off by 0.18 eV on average (8%), and missed our mark on the changes between like reactions (0.28 eV off, or about 100% of their mean size). On those molecules ωB97M-V (7%) and CCSD(T) (5%) met our marks. The highest step of one atom's removal didn't predict the measured activation energies of eight whole etches of Si and SiO₂, and missed our mark. Three of those, all by halogens or their atoms, had a stage for which no path to a stable product was found, and the other five were off by 0.8 eV on average (about 80%). These checks, and any counts of repeated searches, are from calculations in our DFT code, another code. The quickest 26 of 28 steps that were searched afresh in both codes had the same sort of outcome, though in one a search found only a part of the path. Their r²SCAN+rVV10 barriers and other energies differed by a mean 0.018 eV (under 2%), and by at most 0.05 eV but for two reaction energies (0.13 and 0.28 eV), whose searches probably found different products. The other 2 weren't compared. RPBE has no dispersion term, so can put a state that dispersion binds, as it does a large adsorbed molecule, far too high. The methods' agreement is therefore also counted without it. A value “on a cluster” is a hybrid's on the slab, corrected to the named method on a cluster that is cut from it, and so isn't independent of that hybrid's."]}, {"quantity": "the largest rise on the whole way from the reactants to the products, any desorption included, in eV", "methods_and_checks": ["Plane-wave PAW DFT on slabs in VASP 6.6.1, with no zero-point terms. A learned potential proposed the structures, r²SCAN+rVV10 converged them, and any other method is a single point on those. Where 17 saddles from the same search were set against experiments, mostly for small molecules on silicon and metals, r²SCAN+rVV10's energy from the gas was off by 0.38 eV on average (70% of their mean size), and too low in 16. Against seven measured activation energies of eliminations from silanes, halodisilanes and germanes in the gas, r²SCAN+rVV10 with zero-point terms was off by 0.18 eV on average (8%), and missed our mark on the changes between like reactions (0.28 eV off, or about 100% of their mean size). On those molecules ωB97M-V (7%) and CCSD(T) (5%) met our marks. The highest step of one atom's removal didn't predict the measured activation energies of eight whole etches of Si and SiO₂, and missed our mark. Three of those, all by halogens or their atoms, had a stage for which no path to a stable product was found, and the other five were off by 0.8 eV on average (about 80%). These checks, and any counts of repeated searches, are from calculations in our DFT code, another code. The quickest 26 of 28 steps that were searched afresh in both codes had the same sort of outcome, though in one a search found only a part of the path. Their r²SCAN+rVV10 barriers and other energies differed by a mean 0.018 eV (under 2%), and by at most 0.05 eV but for two reaction energies (0.13 and 0.28 eV), whose searches probably found different products. The other 2 weren't compared. RPBE has no dispersion term, so can put a state that dispersion binds, as it does a large adsorbed molecule, far too high. The methods' agreement is therefore also counted without it. A value “on a cluster” is a hybrid's on the slab, corrected to the named method on a cluster that is cut from it, and so isn't independent of that hybrid's."]}, {"quantity": "the saddle's energy from the gas, in eV", "methods_and_checks": ["Plane-wave PAW DFT on slabs in VASP 6.6.1, with no zero-point terms. A learned potential proposed the structures, r²SCAN+rVV10 converged them, and any other method is a single point on those. Where 17 saddles from the same search were set against experiments, mostly for small molecules on silicon and metals, r²SCAN+rVV10's energy from the gas was off by 0.38 eV on average (70% of their mean size), and too low in 16. Against seven measured activation energies of eliminations from silanes, halodisilanes and germanes in the gas, r²SCAN+rVV10 with zero-point terms was off by 0.18 eV on average (8%), and missed our mark on the changes between like reactions (0.28 eV off, or about 100% of their mean size). On those molecules ωB97M-V (7%) and CCSD(T) (5%) met our marks. The highest step of one atom's removal didn't predict the measured activation energies of eight whole etches of Si and SiO₂, and missed our mark. Three of those, all by halogens or their atoms, had a stage for which no path to a stable product was found, and the other five were off by 0.8 eV on average (about 80%). These checks, and any counts of repeated searches, are from calculations in our DFT code, another code. The quickest 26 of 28 steps that were searched afresh in both codes had the same sort of outcome, though in one a search found only a part of the path. Their r²SCAN+rVV10 barriers and other energies differed by a mean 0.018 eV (under 2%), and by at most 0.05 eV but for two reaction energies (0.13 and 0.28 eV), whose searches probably found different products. The other 2 weren't compared. RPBE has no dispersion term, so can put a state that dispersion binds, as it does a large adsorbed molecule, far too high. The methods' agreement is therefore also counted without it. A value “on a cluster” is a hybrid's on the slab, corrected to the named method on a cluster that is cut from it, and so isn't independent of that hybrid's."]}, {"quantity": "the adsorption energy, in eV", "methods_and_checks": ["Plane-wave PAW DFT on slabs in VASP 6.6.1, with no zero-point terms. A learned potential proposed the structures, r²SCAN+rVV10 converged them, and any other method is a single point on those. Where 17 saddles from the same search were set against experiments, mostly for small molecules on silicon and metals, r²SCAN+rVV10's energy from the gas was off by 0.38 eV on average (70% of their mean size), and too low in 16. Against seven measured activation energies of eliminations from silanes, halodisilanes and germanes in the gas, r²SCAN+rVV10 with zero-point terms was off by 0.18 eV on average (8%), and missed our mark on the changes between like reactions (0.28 eV off, or about 100% of their mean size). On those molecules ωB97M-V (7%) and CCSD(T) (5%) met our marks. The highest step of one atom's removal didn't predict the measured activation energies of eight whole etches of Si and SiO₂, and missed our mark. Three of those, all by halogens or their atoms, had a stage for which no path to a stable product was found, and the other five were off by 0.8 eV on average (about 80%). These checks, and any counts of repeated searches, are from calculations in our DFT code, another code. The quickest 26 of 28 steps that were searched afresh in both codes had the same sort of outcome, though in one a search found only a part of the path. Their r²SCAN+rVV10 barriers and other energies differed by a mean 0.018 eV (under 2%), and by at most 0.05 eV but for two reaction energies (0.13 and 0.28 eV), whose searches probably found different products. The other 2 weren't compared. RPBE has no dispersion term, so can put a state that dispersion binds, as it does a large adsorbed molecule, far too high. The methods' agreement is therefore also counted without it. A value “on a cluster” is a hybrid's on the slab, corrected to the named method on a cluster that is cut from it, and so isn't independent of that hybrid's."], "members": [{"member": "H₂O", "note": "On its path the second molecule reacts by itself, and relays no proton, and the first only takes its place afterwards. Earlier steps left its group in a pit, and the value includes the relief of any strain there.", "r²SCAN+rVV10": -1.05, "CCSD(T) on a cluster": -0.9, "HSE06-D3(BJ)": -0.99, "rev-vdW-DF2": -1.0, "RPBE": -0.45, "ωB97M-V on a cluster": -0.92}, {"member": "NH₃", "note": "Its own record lists a doubt. Earlier steps left its group in a pit, and the value includes the relief of any strain there.", "r²SCAN+rVV10": -1.08, "CCSD(T) on a cluster": -0.93, "HSE06-D3(BJ)": -1.04, "rev-vdW-DF2": -1.05, "RPBE": -0.5, "ωB97M-V on a cluster": -0.96}, {"member": "none", "note": "Earlier steps left its group in a pit, and the value includes the relief of any strain there.", "r²SCAN+rVV10": -0.52, "CCSD(T) on a cluster": -0.44, "HSE06-D3(BJ)": -0.47, "rev-vdW-DF2": -0.48, "RPBE": -0.21, "ωB97M-V on a cluster": -0.47}], "agreement": {"margin": 0.03, "all methods but CCSD(T) on a cluster and RPBE and ωB97M-V on a cluster": {"on_each_member's_sign": {"agree": 3, "disagree": 0}, "on_each_pair's_order": {"agree": 2, "disagree": 0, "too_close_to_tell": 1}}, "all methods": {"on_each_member's_sign": {"agree": 3, "disagree": 0}, "on_each_pair's_order": {"agree": 2, "disagree": 0, "too_close_to_tell": 1}}, "HSE06-D3(BJ) against r²SCAN+rVV10": {"on_each_member's_sign": {"agree": 3, "disagree": 0}, "on_each_pair's_order": {"agree": 2, "disagree": 0, "too_close_to_tell": 1}, "mean_difference": 0.05, "mean_absolute_difference_as_percent_of_the_mean_size": 5.7, "mean_absolute_difference_in_changes_between_members_as_percent_of_their_mean_size": 3.6}, "rev-vdW-DF2 against r²SCAN+rVV10": {"on_each_member's_sign": {"agree": 3, "disagree": 0}, "on_each_pair's_order": {"agree": 2, "disagree": 0, "too_close_to_tell": 1}, "mean_difference": 0.04, "mean_absolute_difference_as_percent_of_the_mean_size": 4.5, "mean_absolute_difference_in_changes_between_members_as_percent_of_their_mean_size": 3.6}, "CCSD(T) on a cluster against r²SCAN+rVV10": {"on_each_member's_sign": {"agree": 3, "disagree": 0}, "on_each_pair's_order": {"agree": 2, "disagree": 0, "too_close_to_tell": 1}, "mean_difference": 0.127, "mean_absolute_difference_as_percent_of_the_mean_size": 14.3, "mean_absolute_difference_in_changes_between_members_as_percent_of_their_mean_size": 12.5}, "RPBE against r²SCAN+rVV10": {"on_each_member's_sign": {"agree": 3, "disagree": 0}, "on_each_pair's_order": {"agree": 2, "disagree": 0, "too_close_to_tell": 1}, "mean_difference": 0.497, "mean_absolute_difference_as_percent_of_the_mean_size": 56.2, "mean_absolute_difference_in_changes_between_members_as_percent_of_their_mean_size": 51.8}, "ωB97M-V on a cluster against r²SCAN+rVV10": {"on_each_member's_sign": {"agree": 3, "disagree": 0}, "on_each_pair's_order": {"agree": 2, "disagree": 0, "too_close_to_tell": 1}, "mean_difference": 0.1, "mean_absolute_difference_as_percent_of_the_mean_size": 11.3, "mean_absolute_difference_in_changes_between_members_as_percent_of_their_mean_size": 14.3}}}, {"quantity": "the reaction energy, in eV", "methods_and_checks": ["Plane-wave PAW DFT on slabs in VASP 6.6.1, with no zero-point terms. A learned potential proposed the structures, r²SCAN+rVV10 converged them, and any other method is a single point on those. Where 17 saddles from the same search were set against experiments, mostly for small molecules on silicon and metals, r²SCAN+rVV10's energy from the gas was off by 0.38 eV on average (70% of their mean size), and too low in 16. Against seven measured activation energies of eliminations from silanes, halodisilanes and germanes in the gas, r²SCAN+rVV10 with zero-point terms was off by 0.18 eV on average (8%), and missed our mark on the changes between like reactions (0.28 eV off, or about 100% of their mean size). On those molecules ωB97M-V (7%) and CCSD(T) (5%) met our marks. The highest step of one atom's removal didn't predict the measured activation energies of eight whole etches of Si and SiO₂, and missed our mark. Three of those, all by halogens or their atoms, had a stage for which no path to a stable product was found, and the other five were off by 0.8 eV on average (about 80%). These checks, and any counts of repeated searches, are from calculations in our DFT code, another code. The quickest 26 of 28 steps that were searched afresh in both codes had the same sort of outcome, though in one a search found only a part of the path. Their r²SCAN+rVV10 barriers and other energies differed by a mean 0.018 eV (under 2%), and by at most 0.05 eV but for two reaction energies (0.13 and 0.28 eV), whose searches probably found different products. The other 2 weren't compared. RPBE has no dispersion term, so can put a state that dispersion binds, as it does a large adsorbed molecule, far too high. The methods' agreement is therefore also counted without it. A value “on a cluster” is a hybrid's on the slab, corrected to the named method on a cluster that is cut from it, and so isn't independent of that hybrid's. A relay comes back unchanged, so it can't change this energy. Any differences here only show which forms of the surface and the product each case's search found."], "members": [{"member": "H₂O", "note": "On its path the second molecule reacts by itself, and relays no proton, and the first only takes its place afterwards. Earlier steps left its group in a pit, and the value includes the relief of any strain there.", "r²SCAN+rVV10": -1.39, "CCSD(T) on a cluster": -1.44, "HSE06-D3(BJ)": -1.22, "rev-vdW-DF2": -1.2, "RPBE": -1.84, "ωB97M-V on a cluster": -1.44}, {"member": "NH₃", "note": "Its own record lists a doubt. Earlier steps left its group in a pit, and the value includes the relief of any strain there.", "r²SCAN+rVV10": -1.39, "CCSD(T) on a cluster": -1.44, "HSE06-D3(BJ)": -1.22, "rev-vdW-DF2": -1.2, "RPBE": -1.84, "ωB97M-V on a cluster": -1.45}, {"member": "none", "note": "Earlier steps left its group in a pit, and the value includes the relief of any strain there.", "r²SCAN+rVV10": -1.39, "CCSD(T) on a cluster": -1.44, "HSE06-D3(BJ)": -1.22, "rev-vdW-DF2": -1.2, "RPBE": -1.84, "ωB97M-V on a cluster": -1.45}], "agreement": {"margin": 0.03, "all methods but CCSD(T) on a cluster and RPBE and ωB97M-V on a cluster": {"on_each_member's_sign": {"agree": 3, "disagree": 0}, "on_each_pair's_order": {"agree": 0, "disagree": 0, "too_close_to_tell": 3}}, "all methods": {"on_each_member's_sign": {"agree": 3, "disagree": 0}, "on_each_pair's_order": {"agree": 0, "disagree": 0, "too_close_to_tell": 3}}, "HSE06-D3(BJ) against r²SCAN+rVV10": {"on_each_member's_sign": {"agree": 3, "disagree": 0}, "on_each_pair's_order": {"agree": 0, "disagree": 0, "too_close_to_tell": 3}, "mean_difference": 0.17, "mean_absolute_difference_as_percent_of_the_mean_size": 12.2, "mean_absolute_difference_in_changes_between_members_as_percent_of_their_mean_size": null}, "rev-vdW-DF2 against r²SCAN+rVV10": {"on_each_member's_sign": {"agree": 3, "disagree": 0}, "on_each_pair's_order": {"agree": 0, "disagree": 0, "too_close_to_tell": 3}, "mean_difference": 0.19, "mean_absolute_difference_as_percent_of_the_mean_size": 13.7, "mean_absolute_difference_in_changes_between_members_as_percent_of_their_mean_size": null}, "CCSD(T) on a cluster against r²SCAN+rVV10": {"on_each_member's_sign": {"agree": 3, "disagree": 0}, "on_each_pair's_order": {"agree": 0, "disagree": 0, "too_close_to_tell": 3}, "mean_difference": -0.05, "mean_absolute_difference_as_percent_of_the_mean_size": 3.6, "mean_absolute_difference_in_changes_between_members_as_percent_of_their_mean_size": null}, "RPBE against r²SCAN+rVV10": {"on_each_member's_sign": {"agree": 3, "disagree": 0}, "on_each_pair's_order": {"agree": 0, "disagree": 0, "too_close_to_tell": 3}, "mean_difference": -0.45, "mean_absolute_difference_as_percent_of_the_mean_size": 32.4, "mean_absolute_difference_in_changes_between_members_as_percent_of_their_mean_size": null}, "ωB97M-V on a cluster against r²SCAN+rVV10": {"on_each_member's_sign": {"agree": 3, "disagree": 0}, "on_each_pair's_order": {"agree": 0, "disagree": 0, "too_close_to_tell": 3}, "mean_difference": -0.0567, "mean_absolute_difference_as_percent_of_the_mean_size": 4.1, "mean_absolute_difference_in_changes_between_members_as_percent_of_their_mean_size": null}}}]}